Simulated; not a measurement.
{"formula": "Ge7F16", "space_group": "Cc", "property": "effective masses", "method": {"name": "r²SCAN+rVV10 without spin–orbit coupling or phonons, as the bare bands' conductivity masses, averaged over each edge's carriers at 300 K", "program": "The DFT code and BoltzTraP2 26.3.1", "known_error": "We have no test on bands as narrow as its holes', whose masses depend strongly on the functional, and whose real carriers often hop as small polarons, while in our tests the electrons' masses of 12 semiconductors were 8% off HSE06's."}, "notes": ["The layers lie in the bc plane.", "A carrier's mass is the harmonic mean over directions.", "The distance to the next band is the least at one k-point, among the states within 0.1 eV of the edge.", "A density-of-states mass gives the effective density of states at 300 K, and can lie under the conductivity mass where a band isn't parabolic.", "Values are capped at 50 mₑ. A heavier mass is only rough, and the interpolation's noise can make it far too light.", "Coordinates of k are in the reciprocal axes of the conventional cell.", "The remaining notes are on the crystal's structure and ground state.", "The gap of a halide in r²SCAN+rVV10 is typically 25 to 35% too narrow, by our tests."], "structure": {"cell": {"a": 17.753, "b": 7.405, "c": 10.041, "beta": 89.93}, "sites": [["Ge", "4a", 0, 0.0583, 0], ["Ge", "4a", 0.0712, 0.4144, 0.6649], ["Ge", "4a", 0.1373, 0.1462, 0.2889], ["Ge", "4a", 0.2181, 0.3239, 0.95], ["Ge", "4a", 0.282, 0.1679, 0.5973], ["Ge", "4a", 0.3529, 0.3911, 0.2349], ["Ge", "4a", 0.4257, 0.0692, 0.8897], ["F", "4a", 0.0624, 0.1428, 0.4365], ["F", "4a", 0.069, 0.3287, 0.2165], ["F", "4a", 0.0784, 0.0234, 0.7126], ["F", "4a", 0.138, 0.4568, 0.9039], ["F", "4a", 0.1598, 0.143, 0.0077], ["F", "4a", 0.2186, 0.4269, 0.1117], ["F", "4a", 0.2189, 0.2257, 0.7831], ["F", "4a", 0.2802, 0.4941, 0.3898], ["F", "4a", 0.3004, 0.1954, 0.9901], ["F", "4a", 0.338, 0.023, 0.7026], ["F", "4a", 0.3481, 0.3659, 0.6574], ["F", "4a", 0.3734, 0.136, 0.4486], ["F", "4a", 0.4312, 0.4956, 0.3457], ["F", "4a", 0.4464, 0.3779, 0.0875], ["F", "4a", 0.4896, 0.1147, 0.292], ["F", "4a", 0.4931, 0.0079, 0.0452]], "relaxed_in": "r²SCAN+rVV10", "starting_structure": "a calculated one from the Materials Project"}, "values": {"electron_mass_mₑ": 2.6, "electron_masses_by_direction_mₑ": {"along b": 1.8, "at 20° from the normal to the ab plane": 2.0, "at 20° from a": 10}, "electron_mass_within_layers_mₑ": 2.0, "electron_density_of_states_mass_mₑ": 4.4, "effective_density_of_conduction_states_at_300_K_per_cm3": 2.3e+20, "conduction_bottom_at": "near k = (1, 0.4, 0)", "distance_to_the_next_conduction_band_eV": 0.04, "hole_mass_mₑ": 8.4, "hole_masses_by_direction_mₑ": {"at 2° from c": 3.2, "at 2° from the normal to the bc plane": 25, "along b": "over 50"}, "hole_mass_within_layers_mₑ": 6.3, "hole_density_of_states_mass_mₑ": 7.3, "effective_density_of_valence_states_at_300_K_per_cm3": 4.9e+20, "valence_top_at": "zone-boundary point k = (1, 0, 0)", "distance_to_the_next_valence_band_eV": 0.05}, "ground_state": {"method": "r²SCAN+rVV10", "program": "dft", "energy_above_hull_meV_per_atom": 9, "magnetic_order": "none"}, "notes_on_the_results": {"notes": ["Holes, whose edge lies at the zone-boundary point k = (1, 0, 0): 3.23 mₑ at 2° from c, 25.3 at 2° from the normal to the bc plane and 110 along b, with a harmonic mean of 8.37. Within the layers the mass runs from 3.23 mₑ along c to 110 along b, with a harmonic mean of 6.28, or 6.07 with the heavier counted as 50. Their density-of-states mass, with all bands and valleys, is 7.30 mₑ. At the edge's own wavevector, the next band lies 0.19 eV lower. Among the states within 0.1 eV of the edge, that vertical distance falls to about 0.05 eV."]}, "run_times": {"this_property": ["r²SCAN+rVV10 single point with band energies, 6 runs (46 atoms, 18 k-points): from 15 s (bands at 1 k-point) to 3.7 min (bands at 320 k-points) on 16 vCPUs (AMD EPYC), summing to 13 min.", "BoltzTraP2, band interpolation and Boltzmann transport (46 atoms, 10 bands, 441 irreducible k-points): 5 s on 4 vCPUs (AMD EPYC).", "Together these used 3.4 vCPU-hours."]}}